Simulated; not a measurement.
{"formula": "PtGa2I6Cl2", "space_group": "C2/m", "property": "orbital make-up of the electronic states", "method": {"name": "r²SCAN+rVV10, with Löwdin's projections of the states", "program": "our DFT code", "known_error": "In our tests on 61 crystals, our DFT code and VASP agreed within 0.05 eV on a centre and 1 point on a share nine times in ten, but another choice of orbitals often changes a share by 10 to 60% of itself, and typically moves a centre by 0.1 eV, or by 0.3 for an early metal's d and 0.7 for a metal's p."}, "notes": ["Our DFT code projects the states on free atoms' orbitals, made orthogonal by Löwdin's method, and our own script averages over energy, so counts and shares are approximate.", "A shell's centre is the mean energy of the middle 80% of its filled states, over all its element's atoms, and its marks are the means around their 10% and 90% points. Its count includes its share of the bonds, so a formally empty shell has one too.", "The shares of the highest filled and the lowest empty state are means over any states that are degenerate with them. Those within 0.3 eV can differ, since a flatter band nearby can outweigh that state.", "The rest of the states lies in shells that aren't named, such as most elements' outer s, or in no orbital, as between the atoms. Most metals' empty p shells aren't projected on, so their neighbours' counts and shares take in part of that weight.", "These states are calculated without spin–orbit coupling, which would split I 5p and Pt 5d.", "The remaining notes are on the crystal's structure and ground state.", "With spin–orbit coupling a gap in r²SCAN+rVV10 is usually too narrow, so it needn't be nearer the real one than the gap without."], "caution": "The crystal's structure or ground state is in some doubt; see the notes after the results.", "values": {"filled_shells": {"Pt 5d": {"electrons_per_atom": 8.9, "centre_eV": -1.88, "lower_mark_eV": -4.3, "upper_mark_eV": -0.2}, "Ga 4s": {"electrons_per_atom": 1.0, "centre_eV": -7.31, "lower_mark_eV": -14.0, "upper_mark_eV": -4.3}, "Ga 4p": {"electrons_per_atom": 1.7, "centre_eV": null, "lower_mark_eV": null, "upper_mark_eV": -1.8}, "I 5p": {"electrons_per_atom": 5.1, "centre_eV": -2.03, "lower_mark_eV": -4.5, "upper_mark_eV": -0.5}, "Cl 3p": {"electrons_per_atom": 5.4, "centre_eV": -2.47, "lower_mark_eV": -4.6, "upper_mark_eV": -1.3}}, "shares_within_0.3_eV_of_the_valence_band_top_percent": {"I 5p": 57, "Pt 5d": 38, "Cl 3p": 2, "the rest": 2}, "shares_within_0.3_eV_of_the_conduction_band_bottom_percent": {"I 5p": 57, "Pt 5d": 35, "Ga 4p": 2, "the rest": 6}, "shares_of_the_highest_filled_state_percent": {"I 5p": 60, "Pt 5d": 37, "Cl 3p": 2, "the rest": 1}, "shares_of_the_lowest_empty_state_percent": {"I 5p": 55, "Pt 5d": 36, "Ga 4p": 2, "Cl 3p": 1, "the rest": 7}}, "structure": {"cell": {"a": 12.936, "b": 7.909, "c": 7.755, "beta": 92.05}, "sites": [["Pt", "2a", 0, 0, 0], ["Ga", "4i", 0.2172, 0, 0.3288], ["I", "4i", 0.1605, 0, 0.6348], ["I", "8j", 0.1168, 0.2329, 0.1461], ["Cl", "4i", 0.381, 0, 0.2924]], "relaxed_in": "r²SCAN+rVV10", "starting_structure": "a calculated one from the Open Quantum Materials Database"}, "ground_state": {"method": "r²SCAN+rVV10", "program": "our DFT code", "energy_above_hull_meV_per_atom": 16, "magnetic_order": "none"}, "notes_on_the_results": {"notes": ["Part of Ga 4p lies far down, among the s bands, which pull its lower mark down to −13.7 eV, and can pull its centre too, which comes out at −5.94 eV, so neither is given as a value.", "Energies are from the valence-band top, and states are counted down to −12 eV, or −17 for Ga 4s, Ga 4p, I 5p and Cl 3p. A shell may have gaps between its marks, so its centre is a mean and needn't be a level. Weight in a distant band can pull a mark far out, and the centre too.", "The remaining notes are on the crystal's structure and ground state.", "In our tests on crystals of molecules, so narrow a gap in r²SCAN+rVV10 was typically 25 to 40% narrower than HSE06's."]}, "run_times": {"this_property": ["Our DFT code, r²SCAN+rVV10 single point with density of states (11 atoms, 4×4×4 k-mesh, 567-point k-mesh for the density of states): 50 s on 16 vCPUs (Intel Xeon)."]}}